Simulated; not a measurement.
{"formula": "LaMnSi2", "space_group": "Cmcm", "property": "dilute substitutional solute", "of": {"solute": "Ga"}, "method": {"name": "r²SCAN supercell, relaxed in a fixed cell and corrected for its strain", "program": "dft", "known_error": "In pure non-magnetic metals, plain r²SCAN missed 22 measured heats of solution by 0.13 eV on average and up to 0.5, 32 changes of volume by 0.6 Å³ and up to 3.8, with transition metals' the worst, and 18 bindings with a vacancy by 0.07 eV and up to 0.2, and all three heats at saturation were 0.3 to 0.7 eV too high; no compound was checked; no magnet was checked in this functional."}, "notes": ["One atom of Ga took the place of one of Si or Mn or La in an antiferromagnetic supercell of 80 atoms that repeats every 9.3 Å, and the atoms were relaxed in the fixed cell. Each of four unlike sites was calculated.", "An element's sites are numbered in the order in which the structure lists them.", "The remaining notes are on the crystal's structure and ground state.", "r²SCAN can give a metal moments that are too large, or that the real one lacks, and can choose the wrong order."], "values": {"replaces": "Si", "site": ["Si", "4c", 0, 0.4668, 0.25], "heat_of_solution_from_its_element_eV": -0.51, "chemical_potential_of_the_replaced_atom_for_that_heat_from_its_element_eV": -0.33, "heat_of_solution_at_saturation_eV": 0.11, "change_of_volume_Å3_per_solute_atom": 2.4}, "structure": {"cell": {"a": 4.268, "b": 17.694, "c": 4.159}, "sites": [["La", "4c", 0, 0.0995, 0.25], ["Mn", "4c", 0, 0.7508, 0.25], ["Si", "4c", 0, 0.3272, 0.25], ["Si", "4c", 0, 0.4668, 0.25]], "relaxed_in": "r²SCAN", "starting_structure": "a measured one from the Crystallography Open Database"}, "ground_state": {"method": "r²SCAN", "program": "dft", "energy_above_hull_meV_per_atom": 0, "magnetic_order": "antiferromagnetic"}, "notes_on_the_results": {"notes": ["Its heat of solution on Si2 is −0.51 eV, counted from α-Ga (space group Cmce), so dissolving it gives off heat. That is for the growth of the host that favours the solute most, with a chemical potential, counted from the element at 0 K, of −0.33 eV for Si, in equilibrium with solid LaMn₂Si₂ from the Materials Project and solid La₆Si₁₁ (structure by analogy). The heat would be −0.05 eV on Si1, 0.08 eV on Mn and 2.33 eV on La, in the growth that favours each. So those differences needn't be site preferences. The Ga prefers the site of Si2 to that of Mn by 0.61 eV where the host is grown poorest in Si, and the site of Si2 to that of Mn by 0.40 eV where it is poorest in Mn or La. At saturation the heat on Si2 is 0.11 eV, with chemical potentials, counted from the elements at 0 K, of −0.45 eV for Ga and −0.15 eV for Si, in equilibrium with solid LaMn₂Si₂ from the Materials Project and solid LaGaSi from the Materials Project. The higher the heat at saturation, the less dissolves.", "With the Ga on Si2, relaxing moves the nearest atoms: 3 Si by 0.03 Å outwards. The Ga ends 0.03 Å off the site, and as nearest neighbours has 3 Si at 2.43 to 2.47 Å. By the cell's stress and the host's bulk modulus, each atom of Ga would swell the crystal by 2.4 Å³, or 12% of a mean atom's volume. The Ga has next to no moment.", "On Si1 the Ga would change the volume by +4.2 Å³, and has 1 Si at 2.48 Å and 4 Mn at 2.55 to 2.58 Å. On Mn it would change the volume by +0.7 Å³, and has 4 Si at 2.53 to 2.58 Å and 4 Mn at 2.98 Å. On La it would change the volume by −5.2 Å³, ends 0.67 Å off the site, and has 4 Mn at 2.83 to 2.91 Å and 5 Si at 3.05 to 3.38 Å.", "No site between the atoms was calculated. Each cell was relaxed again after the Ga had been pushed 0.3 Å off its place, so that no symmetry could hold it. That gained no more than 0.02 eV. A lower form may still have been missed. Zero-point motion and the entropy of vibrations are left out."]}, "run_times": {"this_property": ["Choice of a supercell: 2 s on 16 vCPUs (Intel Xeon).", "r²SCAN single point (16 atoms, 540 k-points, spin-polarised): 1.8 min on 4 vCPUs (Intel Xeon 6975P-C).", "r²SCAN single point, 2 runs (16 atoms, 540 k-points, spin-polarised): 4.8 to 4.9 min each on 4 vCPUs (Intel Xeon).", "r²SCAN single point, 4 runs (80 atoms, 108 k-points, spin-polarised): 4.6 to 8.4 min each on 32 vCPUs, summing to 26 min.", "r²SCAN relaxation in a fixed cell, 12 runs (80 atoms, 12 k-points, spin-polarised): from 1.9 min (3 steps) to 4.4 min (7 steps) on 16 vCPUs (AMD EPYC), summing to 32 min.", "Together these used 23 vCPU-hours.", "Its runs, timed or not, include those on the perfect crystal, but not any shared ones behind its elements' energies and its competing phases."]}}